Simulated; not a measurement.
{"formula": "C12H19NO3", "space_group": "P1", "property": "band gap", "method": {"name": "HSE06, without phonons or spin–orbit coupling, but for the values that name the coupling", "program": "dft", "known_error": "In our tests on crystals of molecules or rare-gas atoms, HSE06's gap was 2 to 4.6 eV narrower than our G₀W₀'s and 3.8 narrower than one measured band gap, though 0.3 above one edge of absorption."}, "notes": ["Coordinates of k are in the reciprocal axes of the conventional cell."], "structure": {"cell": {"a": 5.873, "b": 10.498, "c": 11.197, "alpha": 109.56, "beta": 103.11, "gamma": 104.65}, "sites": [["C", "1a", 0, 0, 0], ["C", "1a", 0.0035, 0.6617, 0.7322], ["C", "1a", 0.0801, 0.996, 0.1369], ["C", "1a", 0.0974, 0.1149, 0.5111], ["C", "1a", 0.0801, 0.0972, 0.8398], ["C", "1a", 0.1145, 0.4035, 0.3383], ["C", "1a", 0.1362, 0.8584, 0.127], ["C", "1a", 0.1604, 0.0916, 0.9643], ["C", "1a", 0.2054, 0.7215, 0.2683], ["C", "1a", 0.356, 0.8538, 0.0791], ["C", "1a", 0.4515, 0.4743, 0.9306], ["C", "1a", 0.4637, 0.4675, 0.8062], ["C", "1a", 0.6078, 0.4277, 1.0057], ["C", "1a", 0.635, 0.4158, 0.7559], ["C", "1a", 0.6535, 0.4135, 0.6222], ["C", "1a", 0.6777, 0.9199, 0.785], ["C", "1a", 0.743, 0.5682, 0.6309], ["C", "1a", 0.7598, 0.9122, 0.9081], ["C", "1a", 0.7679, 0.6912, 0.4752], ["C", "1a", 0.7746, 0.373, 0.9547], ["C", "1a", 0.7881, 0.3676, 0.8306], ["C", "1a", 0.8295, 0.0143, 0.428], ["C", "1a", 0.8374, 0.0132, 0.7507], ["C", "1a", 0.8544, 0.2897, 0.2632], ["H", "1a", 0.0182, 0.6511, 0.827], ["H", "1a", 0.044, 0.7758, 0.753], ["H", "1a", 0.0371, 0.6317, 0.1943], ["H", "1a", 0.044, 0.8784, 0.2999], ["H", "1a", 0.1087, 0.2162, 0.5862], ["H", "1a", 0.1434, 0.6269, 0.6946], ["H", "1a", 0.1957, 0.0612, 0.5612], ["H", "1a", 0.1944, 0.1371, 0.4435], ["H", "1a", 0.2073, 0.1693, 0.8138], ["H", "1a", 0.2186, 0.7267, 0.3685], ["H", "1a", 0.2741, 0.2058, 0.2457], ["H", "1a", 0.3165, 0.8621, 0.9829], ["H", "1a", 0.3607, 0.9422, 0.3302], ["H", "1a", 0.3937, 0.7545, 0.0666], ["H", "1a", 0.3721, 0.7078, 0.2481], ["H", "1a", 0.3479, 0.159, 0.0348], ["H", "1a", 0.3151, 0.5123, 0.9677], ["H", "1a", 0.3344, 0.4986, 0.7461], ["H", "1a", 0.5233, 0.9455, 0.1512], ["H", "1a", 0.4645, 0.3576, 0.546], ["H", "1a", 0.4884, 0.8532, 0.7158], ["H", "1a", 0.5635, 0.4797, 0.4213], ["H", "1a", 0.5937, 0.4312, 0.1016], ["H", "1a", 0.6061, 0.6171, 0.6544], ["H", "1a", 0.6358, 0.8381, 0.9336], ["H", "1a", 0.6204, 0.73, 0.4968], ["H", "1a", 0.7521, 0.6682, 0.371], ["H", "1a", 0.7122, 0.3386, 0.2521], ["H", "1a", 0.739, 0.2415, 0.5371], ["H", "1a", 0.7716, 0.0216, 0.656], ["H", "1a", 0.8109, 0.2287, 0.3225], ["H", "1a", 0.8385, 0.2146, 0.1642], ["H", "1a", 0.8833, 0.5218, 0.4722], ["H", "1a", 0.8944, 0.3336, 1.0106], ["H", "1a", 0.9175, 0.325, 0.7903], ["H", "1a", 0.9506, 0.773, 0.5412], ["H", "1a", 0.922, -0.0071, 0.1745], ["H", "1a", 0.9672, 0.7635, 0.0602], ["O", "1a", 0.1469, 0.5175, 0.4355], ["O", "1a", 0.2922, 0.3759, 0.3004], ["O", "1a", 0.2976, 0.1122, 0.2308], ["O", "1a", 0.6531, 0.0556, 0.4516], ["O", "1a", 0.7951, 0.8933, 0.3381], ["O", "1a", 0.8196, 0.3482, 0.5798], ["N", "1a", 0.1897, 0.8585, 0.2642], ["N", "1a", 0.7375, 0.556, 0.4938]], "relaxed_in": "r²SCAN+rVV10", "starting_structure": "a measured one from the Crystallography Open Database"}, "values": {"band_gap_eV": 5.49, "gap_type": "indirect, but nearly direct", "valence_top_at": "zone-boundary point k = (0.5, 0, −0.5)", "conduction_bottom_at": "zone-boundary point k = (0, 0.5, 0)", "least_direct_gap_eV": 5.52, "least_direct_gap_at": "zone-boundary point k = (0.5, 0, −0.5)", "band_gap_with_spin_orbit_eV": 5.49}, "ground_state": {"method": "r²SCAN+rVV10", "program": "dft", "energy_above_hull_meV_per_atom": 118, "band_gap_eV": 4.54, "magnetic_order": "none"}, "notes_on_the_results": {"notes": ["Spin–orbit coupling doesn't change the gap in r²SCAN on this structure, and so is taken not to change HSE06's.", "The remaining notes are on the crystal's structure and ground state.", "Its volume ends 6% smaller than in the measured structure from which it began. The calculation leaves out thermal and zero-point expansion."]}, "run_times": {"this_property": ["HSE06 single point with band energies (70 atoms, 12 k-points, bands at 6 k-points): 48 s on 32 vCPUs (Intel Xeon).", "r²SCAN single point, 2 runs (70 atoms): 31 s (24 k-points) and 59 s (80 k-points) on 16 vCPUs (Intel Xeon).", "r²SCAN single point with band energies, 2 runs (70 atoms, 24 k-points): 78 s (bands at 36 k-points) and 98 s (bands at 81 k-points) on 16 vCPUs (Intel Xeon).", "r²SCAN+SOC single point with band energies (70 atoms, 24 k-points, with a search for the band edges over many further k-points): 2.4 min on 16 vCPUs (Intel Xeon).", "Together these used 2.2 vCPU-hours.", "Of these, the runs added for a study of the band edges with spin–orbit coupling (methods run: r²SCAN, r²SCAN+SOC) used 1.8 vCPU-hours.", "A calculation may also rest on runs that weren't added for it."]}}